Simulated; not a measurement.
{"formula": "HoIrSi", "space_group": "Pnma", "property": "relaxed structure and formation energy", "method": {"name": "r²SCAN", "program": "our DFT code", "known_error": "On compounds of trivalent lanthanides with 4f in the core in our tests, it missed measured volumes by 1.5% and five formation enthalpies by 0.1 eV per atom on average. Its competing phases and elements may have used one too. Put on one zero, their energies agreed within 0.13 meV per atom in nine of ten, but about one magnetic run in fifty ended in another state."}, "notes": ["A learned potential took the relaxation's first steps, and DFT finished it. No distortion of lower symmetry was looked for, except any that an order of spins or orbitals brings, so the crystal may be unstable against one.", "The values with spin–orbit coupling rest on a further run, with no atom moved. All the others leave it out. The coupling's change in the states at the Fermi level is from a coarse mesh of k-points, which in our tests left it up to 0.06 per eV per atom off.", "The hull is built from a list of measured and predicted phases of these elements, in the same method. Most of those were relaxed by a learned potential and then loosely by DFT, which in a few left the potential's cell as it was.", "The states at the Fermi level are averaged over about 0.1 eV.", "The formation energy is relative to hcp Ho (taken without spin, though weak 5d moments would lower it by about 20 meV per atom), fcc Ir and diamond Si.", "Ho is calculated as trivalent, with its 4f electrons held in the core, so their moment and levels are left out. Its PAW file is pslibrary's, regenerated with an added f projector that was set by agreement with VASP.", "Holding 4f in the core leaves false steps in formation energy from one lanthanide to the next. The energy above the hull mostly cancels these steps. A frozen 4f shell overstates the lanthanides' contraction. In our r²SCAN tests against measured cells, insulators' volumes were typically 2% too large with Pr or Nd and 1 to 2% too small with Dy to Tm, against 0.5% too large with Y, La or Lu.", "Its values with spin–orbit coupling are our DFT code's without it, plus the changes that VASP finds in r²SCAN, since our DFT code can't add it with our PAW files that hold 4f electrons in the core."], "structure": {"cell": {"a": 6.812, "b": 4.209, "c": 7.368}, "sites": [["Ho", "4c", 0.0003, 0.25, 0.1876], ["Ir", "4c", 0.1562, 0.25, 0.5667], ["Si", "4c", 0.2987, 0.25, 0.89]], "relaxed_in": "r²SCAN", "before_relaxation": {"source": "a measured one from the Crystallography Open Database", "space_group": "Pnma", "cell": {"a": 6.771, "b": 4.174, "c": 7.451}, "sites": [["Ho", "4c", 0.0063, 0.25, 0.1863], ["Ir", "4c", 0.157, 0.25, 0.5652], ["Si", "4c", 0.2962, 0.25, 0.8897]]}}, "values": {"formation_energy_eV_per_atom": -1.181, "energy_above_hull_meV_per_atom": 0, "band_gap_eV": 0.0, "states_at_fermi_level_per_eV_per_atom": 0.33, "unenhanced_sommerfeld_coefficient_mJ_per_K2_per_mol_of_atoms": 0.77, "density_g_per_cm3": 12.11, "volume_Å3_per_atom": 17.61, "magnetic_order_without_4f_moments": "none", "formation_energy_with_spin_orbit_eV_per_atom": -1.177, "band_gap_with_spin_orbit_eV": 0.0, "states_at_fermi_level_with_spin_orbit_per_eV_per_atom": 0.33, "dimensions_of_bonding": 3, "is_polar": false, "nearest_neighbours_Å": {"Ir–Si": 2.46, "Ho–Si": 2.92}, "neighbours": {"Ho": "5 Si (2 at 2.92, 2 at 2.98 and 1 at 2.99 Å), 6 Ir at 2.97 to 3.27 Å and 4 Ho (2 at 3.47 and 2 at 3.53 Å) [1 more Si at 3.40 Å]", "Ir": "4 Si (1 at 2.46, 2 at 2.49 and 1 at 2.57 Å), 6 Ho at 2.97 to 3.27 Å and 2 Ir at 3.15 Å", "Si": "4 Ir (1 at 2.46, 2 at 2.49 and 1 at 2.57 Å) and 5 Ho (2 at 2.92, 2 at 2.98 and 1 at 2.99 Å) [1 more Ho at 3.40 Å]"}, "shortest_distances_of_other_pairs_Å": {"Si–Si": 3.82}, "lowest_mixture_of_other_formulas": [{"formula": "Ho4Ir4Si3", "space_group": "C2/c", "share_of_atoms": 0.458, "formation_energy_eV_per_atom": -1.17, "structure_is_by_analogy": true}, {"formula": "Ho3Ir2Si3", "space_group": "Cmcm", "share_of_atoms": 0.333, "formation_energy_eV_per_atom": -1.101, "structure_is_by_analogy": true}, {"formula": "HoIr2Si2", "space_group": "I4/mmm", "share_of_atoms": 0.208, "formation_energy_eV_per_atom": -1.182, "structure_is_from": "the Materials Project"}], "energy_above_that_mixture_meV_per_atom": -31}, "measured": ["Measured at an unlisted temperature: a = 6.771 Å, b = 4.174 Å and c = 7.451 Å (Mishra et al., Zeitschrift für anorganische und allgemeine Chemie 627, 1787, 2001; COD 1535398). The relaxed volume is 0.3% larger. In the measured cell, the relaxed fractional coordinates put every atom within 0.05 Å of its measured place.", "The measured magnetic order is antiferromagnetic, by magnetic measurements, on a polycrystal, at low temperature (Duraj and Szytuła, Acta Physica Polonica A, 2013). The calculation holds the 4f electrons of Ho in the core, and so leaves out their moments.", "The measured Néel temperature is 4.8 K, by magnetic measurements, on a polycrystal (Duraj and Szytuła, Acta Physica Polonica A, 2013). The calculation holds the 4f electrons of Ho in the core, and so leaves out their moments.", "A real order can be non-collinear, or repeat over a longer distance than any of the few arrangements that are calculated.", "Measured: volume 17.55 Å³/atom (diffraction).", "Measured: volume 17.53 Å³/atom (diffraction)."], "notes_on_the_results": {"notes": ["Learned potentials relaxed some other structures of this formula and put them higher, and DFT didn't calculate them. The nearest are in space groups P2_13 and P-62m, and are estimated to lie about 110 and 155 meV per atom higher.", "The relaxed crystal is itself among the listed phases, one from the Materials Project, and the Materials Project or the COD lists a sample in its space group.", "No lower state came from starting with parallel spins."]}, "run_times": {"relaxation_and_ground_state": ["Our DFT code, r²SCAN single point, 4 runs (12 atoms): from 15 s (160 k-points, light settings) to 26 s (160 k-points, spin-polarised, light settings) on 4 vCPUs (AMD EPYC), summing to 87 s.", "Our DFT code, r²SCAN single point (12 atoms, 450 k-points): 10 s on 16 vCPUs (AMD EPYC).", "Our DFT code, r²SCAN relaxation (12 atoms, 200 k-points, 5 steps): 11 s on 16 vCPUs (AMD EPYC).", "Our DFT code, r²SCAN single point with band energies (12 atoms, 224 k-points, bands at 198 k-points): 11 s on 16 vCPUs (AMD EPYC)."]}}